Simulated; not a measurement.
{"formula": "AgHfF6", "space_group": "Fm-3m", "property": "effective masses", "method": {"name": "r²SCAN without spin–orbit coupling or phonons, as the bare bands' conductivity masses, averaged over each edge's carriers at 300 K", "program": "The DFT code and BoltzTraP2 26.3.1", "known_error": "We have no test on magnets, whose masses depend strongly on the functional."}, "notes": ["The distance to the next band is the least at one k-point, among the states within 0.1 eV of the edge.", "The masses are averaged over magnetic domains.", "A density-of-states mass is that of one band with both spins which would hold as many carriers.", "The moments are held in their order, which a real crystal may have lost at 300 K. Another order, even of nearly the same energy, can halve or double a heavy mass.", "The remaining notes are on the crystal's structure and ground state.", "r²SCAN can choose the wrong magnetic order, or give one to a crystal that really has none."], "caution": "Some of these results are doubtful; see the notes after them.", "structure": {"cell": {"a": 8.409}, "sites": [["Ag", "4a", 0, 0, 0], ["Hf", "4b", 0.5, 0.5, 0.5], ["F", "24e", 0.2621, 0, 0]], "relaxed_in": "r²SCAN", "starting_structure": "a calculated one from the Open Quantum Materials Database"}, "values": {"electron_mass_mₑ": 1.1, "electron_density_of_states_mass_mₑ": 1.1, "effective_density_of_conduction_states_at_300_K_per_cm3": 2.9e+19, "conduction_bottom_at": "Γ", "distance_to_the_next_conduction_band_of_its_spin_eV": "over 5", "distance_to_the_conduction_bottom_of_the_other_spin_eV": "over 5", "hole_mass_mₑ": 1.3, "hole_density_of_states_mass_mₑ": 4.2, "effective_density_of_valence_states_at_300_K_per_cm3": 2.1e+20, "valence_top_at": "L", "distance_to_the_next_valence_band_of_its_spin_eV": 1.18, "distance_to_the_valence_top_of_the_other_spin_eV": 0.41}, "ground_state": {"method": "r²SCAN", "program": "dft", "energy_above_hull_meV_per_atom": 82, "magnetic_order": "ferromagnetic", "kind_of_order_is_decided_in_this_method": false}, "notes_on_the_results": {"notes": ["Electrons, whose edge lies at Γ: 1.12 mₑ in all directions. Their density-of-states mass, that of one band with both spins which would hold as many carriers as all their valleys do, is 1.11 mₑ. At the edge's own wavevector, the next band of its spin lies 5.33 eV higher. Among the states within 0.1 eV of the edge, that vertical distance is no smaller. The other spin's edge lies about 5.25 eV higher.", "The gap of these bands, 0.31 eV, is well under HSE06's, 2.26, so their edges may be other states than the real ones, or have other shapes.", "The remaining notes are on the crystal's structure and ground state.", "Another structure of this formula, one built by analogy with a form of AgTiF₆, in space group P-1, lies 14 meV per atom below the crystal.", "The magnetic order is undecided, since the lowest states are too close to rank with confidence.", "A distortion to a lower symmetry strains the crystal by up to 2.8% and shifts atoms by up to 0.08 Å, which is averaged out in the structure that is given.", "Without a U, the gap in r²SCAN of a compound with moments on an open d shell can be several times too narrow."]}, "run_times": {"this_property": ["r²SCAN single point with band energies (8 atoms, 7×7×7 k-mesh, bands at 40 k-points, spin-polarised): 21 s on 4 vCPUs (AMD EPYC).", "r²SCAN single point with band energies, 4 runs (8 atoms, 7×7×7 k-mesh, spin-polarised): from 11 s (bands at 320 k-points) to 22 s (bands at 243 k-points) on 16 vCPUs (AMD EPYC), summing to 66 s.", "BoltzTraP2, band interpolation and Boltzmann transport (8 atoms, 3 bands, 492 irreducible k-points): 6 s on 4 vCPUs (AMD EPYC).", "Together these used 19 vCPU-minutes."]}}